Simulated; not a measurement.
{"formula": "NiAl", "space_group": "Pm-3m", "property": "relaxed structure and ground state", "method": {"name": "HSEsol", "program": "dft", "in_general": "The crystal is relaxed with density functional theory in a plane-wave PAW code, using HSEsol, a hybrid of PBEsol with a quarter of exact exchange at short range, with spin. DFT starts from a learned potential's guess (PET-MAD or PET-OMat) where that lies near the starting structure, and from the starting structure too where the guess goes far. A few collinear magnetic orders are tried wherever a moment survives, and the relaxation keeps the starting symmetry unless such an order lowers it. All this is at 0 K, for perfectly ordered crystals, without zero-point energy, spin–orbit coupling, a Hubbard U or long-range dispersion forces. Here r²SCAN relaxes each crystal first and searches its magnetic orders. HSEsol then relaxes it again on a coarser k-mesh, and its energy is corrected to the usual mesh by the change that r²SCAN shows between the two. In HSE06, where we tested it, that leaves an error of about 2 meV per atom in an insulator, and up to 20 in a metal. Where both functionals give a crystal no moments and a gap of over 0.15 eV, and r²SCAN shows that the coarser mesh displaces its structure, that is corrected in the same way.", "caveats": ["Elemental Ni's magnetic order and energy are in doubt, since its d orbitals have several states. In our tests in HSE06, a ferromagnet of lower symmetry lay 0.05 eV per atom below the cubic one that was compared.", "HSEsol keeps HSE06's screening length, which HSE06's authors chose partly by its agreement with 13 solids' measured band gaps."]}, "notes": ["HSEsol began from r²SCAN's result, and ran on a coarser k-mesh. Its energy is corrected to the usual mesh by the change that r²SCAN shows between the two, which in a metal leaves it uncertain by 5 to 20 meV per atom.", "Elemental Ni's magnetic order and energy are in doubt, since its d orbitals have several states. In our tests in HSE06, a ferromagnet of lower symmetry lay 0.05 eV per atom below the cubic one that was compared."], "structure": {"cell": {"a": 2.844}, "sites": [["Ni", "1a", 0, 0, 0], ["Al", "1b", 0.5, 0.5, 0.5]], "relaxed_in": "HSEsol", "starting_structure": "a measured one from the Crystallography Open Database", "before_relaxation": {"space_group": "Pm-3m", "cell": {"a": 2.881}, "sites": [["Ni", "1a", 0, 0, 0], ["Al", "1b", 0.5, 0.5, 0.5]]}}, "values": {"volume_Å3_per_atom": 11.5, "density_g_per_cm3": 6.18, "formation_energy_eV_per_atom": -0.756, "band_gap_eV": 0.0, "magnetic_order": "none"}, "measured": ["Measured at an unlisted temperature: a = 2.881 Å (Wyckoff, Crystal Structures, volume 1, 1963; COD 9008802). The relaxed volume is 3.8% smaller."], "notes_on_the_results": {"notes": ["Relaxed NiAl: space group Pm-3m, 2 atoms in the primitive cell, 11.50 Å³ per atom, 6.18 g/cm³", "Neighbours: Ni has 8 Al at 2.46 Å and 6 Ni at 2.84 Å. Al has 8 Ni at 2.46 Å and 6 Al at 2.84 Å.", "Formation energy: −0.756 eV per atom, from ferromagnetic fcc Ni (space group Fm-3m) and fcc Al (space group Fm-3m).", "Magnetism: no moments. No lower state with moments came from a search in r²SCAN, or from a start with high spins in HSEsol.", "r²SCAN had relaxed the crystal to 11.74 Å³ per atom.", "Band gap (HSEsol): none, so it is a metal."]}, "run_times": {"this_calculation": ["r²SCAN single point, 6 runs (2 atoms): from 1 s (2,048 k-points) to 15 s (2,916 k-points, spin-polarised, light settings) on 4 vCPUs, summing to 41 s.", "r²SCAN relaxation, 2 runs (2 atoms, 4 steps): 21 s (3,456 k-points) and 37 s (9,826 k-points) on 4 vCPUs (Intel Xeon).", "HSEsol single point, 3 runs (2 atoms, 2,048 k-points): from 29 s to 67 s (both of those: spin-polarised) on 16 vCPUs, summing to 2.6 min.", "HSEsol relaxation (2 atoms, 2,048 k-points, 4 steps): 69 s on 16 vCPUs (AMD EPYC).", "Together these used 67 vCPU-minutes."]}}